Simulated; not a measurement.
{"formula": "Sc11Mg9Zn4", "space_group": "Cmmm", "property": "electric field gradients and quadrupole couplings", "method": {"name": "r²SCAN", "program": "dft", "known_error": "In our tests on 74 crystals, none a known magnet or with a U, 83 quadrupole couplings lay typically 10% from the measured ones, but small ones can be far off, and in four salts with nearly degenerate d orbitals Fe's Mössbauer splittings were mostly 1.6 to 3 times too large."}, "notes": ["The gradients are for atoms at rest. Vzz is the tensor's principal value of largest size. A coupling is the size of eQVzz/h, for the isotope's tabulated quadrupole moment Q (Stone, IAEA, INDC(NDS)-0833, 2021). A site's number counts its element's sites in the structure's order.", "The gradients are those of the magnetic state, whose order, uneven filling of the orbitals or slight distortion can give a site a gradient or an asymmetry that the structure's symmetry forbids. Where it makes a site's atoms differ, the largest is given. An NQR line leaves out the hyperfine field of that order, which would split it."], "caution": "Some of these results are doubtful; see the notes after them.", "values": {"sites": {"Sc1": {"Vzz_1e21_V_per_m2": -1.51, "asymmetry": 0.17, "Vzz_axis": "along c", "isotope": "45Sc", "quadrupole_coupling_size_MHz": 8.02, "highest_NQR_line_MHz": 1.71}, "Sc2": {"Vzz_1e21_V_per_m2": 2.53, "asymmetry": 0.18, "Vzz_axis": "along a", "isotope": "45Sc", "quadrupole_coupling_size_MHz": 13.4, "highest_NQR_line_MHz": 2.87}, "Sc3": {"Vzz_1e21_V_per_m2": 0.37, "asymmetry": 0.9, "Vzz_axis": "along b (towards a neighbouring Sc)", "isotope": "45Sc", "quadrupole_coupling_size_MHz": 1.95, "highest_NQR_line_MHz": 0.382}, "Sc4": {"Vzz_1e21_V_per_m2": 2.91, "asymmetry": 0.07, "Vzz_axis": "along b", "isotope": "45Sc", "quadrupole_coupling_size_MHz": 15.5, "highest_NQR_line_MHz": 3.32}, "Sc5": {"Vzz_1e21_V_per_m2": 1.1, "asymmetry": 0.83, "Vzz_axis": "at 84° to its shortest bond (to Zn)", "isotope": "45Sc", "quadrupole_coupling_size_MHz": 5.85, "highest_NQR_line_MHz": 1.16}, "Mg1": {"Vzz_1e21_V_per_m2": 1.63, "asymmetry": 0.04, "isotope": "25Mg", "quadrupole_coupling_size_MHz": 7.83, "highest_NQR_line_MHz": 2.35}, "Mg2": {"Vzz_1e21_V_per_m2": -0.13, "asymmetry": 0.3, "isotope": "25Mg", "quadrupole_coupling_size_MHz": 0.636, "highest_NQR_line_MHz": 0.187}, "Mg3": {"Vzz_1e21_V_per_m2": -0.13, "asymmetry": 0.48, "isotope": "25Mg", "quadrupole_coupling_size_MHz": 0.642, "highest_NQR_line_MHz": 0.185}, "Zn": {"Vzz_1e21_V_per_m2": -1.92, "asymmetry": 0.58, "isotope": "67Zn", "quadrupole_coupling_size_MHz": 5.65, "highest_NQR_line_MHz": 1.6}}}, "structure": {"cell": {"a": 14.075, "b": 21.165, "c": 3.51}, "sites": [["Sc", "2a", 0, 0, 0], ["Sc", "4g", 0.2953, 0, 0], ["Sc", "4i", 0, 0.1577, 0], ["Sc", "4i", 0, 0.3634, 0], ["Sc", "8p", 0.2449, 0.1702, 0], ["Mg", "2c", 0.5, 0, 0.5], ["Mg", "8q", 0.1106, 0.2575, 0.5], ["Mg", "8q", 0.1401, 0.0746, 0.5], ["Zn", "8q", 0.1456, 0.4026, 0.5]], "relaxed_in": "r²SCAN", "starting_structure": "a calculated one from the Alexandria database"}, "ground_state": {"method": "r²SCAN", "program": "dft", "energy_above_hull_meV_per_atom": 19, "magnetic_order": "ferromagnetic", "kind_of_order_is_decided_in_this_method": false}, "notes_on_the_results": {"notes": ["At Mg1, Mg2, Mg3 and Zn, a coarser mesh of k-points may change the gradient by up to a quarter, or by 0.04 × 10²¹ V/m² where it is small.", "Where the asymmetry is near 1, Vzz's sign and axis say little.", "The remaining notes are on the crystal's structure and ground state.", "The magnetic order is undecided, since the lowest states are too close to rank with confidence. DFT often gives a metal weak moments that the real one lacks, so this one's may not be real."]}, "run_times": {"this_property": ["r²SCAN single point with electric field gradients, 2 runs (24 atoms, spin-polarised): 7.7 min (168 k-points) and 14 min (360 k-points) on 16 vCPUs (Intel Xeon)."]}}